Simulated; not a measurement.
{"formula": "CsLuCr2O8", "space_group": "P-3m1", "property": "relaxed structure and formation energy", "method": {"name": "r²SCAN", "program": "dft", "known_error": "On oxides and halides in our tests, it missed measured formation enthalpies by 0.07 eV per atom and volumes by 1% on average. Its competing phases and elements may have used any of our builds. Put on one zero, their energies agreed within 0.13 meV per atom in nine of ten, but about one magnetic run in fifty ended in another state."}, "notes": ["The hull is built from a list of measured and predicted phases of these elements, in the same method. Most of those were relaxed by a learned potential and then loosely by DFT, which in a few left the potential's cell as it was.", "In our tests the cohesive energies of 22 transition metals missed by 0.4 eV per atom on average, and a compound carries its elements' errors in proportion.", "A label such as O1 counts that element's sites, in the structure's order.", "Our list of phases has no other structure of this formula, so none was compared.", "In a chromate or an alkali metal's vanadate, the gap in r²SCAN can be too wide, as four were by 15 to 23% in our tests."], "structure": {"cell": {"a": 5.704, "c": 8.191}, "sites": [["Cs", "1a", 0, 0, 0], ["Lu", "1b", 0, 0, 0.5], ["Cr", "2d", "1/3", "2/3", 0.272], ["O", "2d", "1/3", "2/3", 0.077], ["O", "6i", 0.1752, 0.8248, 0.3373]], "relaxed_in": "r²SCAN", "before_relaxation": {"source": "a guess, made by putting other elements into a known structure and scaling its cell", "space_group": "P-3m1", "cell": {"a": 5.849, "c": 7.957}, "sites": [["Cs", "1a", 0, 0, 0], ["Lu", "1b", 0, 0, 0.5], ["Cr", "2d", "1/3", "2/3", 0.266], ["O", "2d", "1/3", "2/3", 0.051], ["O", "6i", 0.1682, 0.8318, 0.3367]]}}, "values": {"formation_energy_eV_per_atom": -2.411, "energy_above_hull_meV_per_atom": 0, "cohesive_energy_eV_per_atom": 5.3, "band_gap_eV": 2.89, "gap_is_direct": true, "least_direct_gap_eV": 2.89, "density_g_per_cm3": 3.88, "volume_Å3_per_atom": 19.23, "magnetic_order": "none", "dimensions_of_bonding": 3, "is_polar": false, "nearest_neighbours_Å": {"Cr–O": 1.6, "Lu–O": 2.18, "Cs–O": 3.26}, "neighbours": {"Cs": "12 O (6 at 3.26 and 6 at 3.35 Å)", "Lu": "6 O at 2.18 Å [LuO₆ octahedron, angles 87 to 93°]", "Cr": "4 O (1 at 1.60 and 3 at 1.65 Å) [CrO₄ tetrahedron]", "O1": "1 Cr at 1.60 Å and 3 Cs at 3.35 Å", "O2": "1 Cr at 1.65 Å, 1 Lu at 2.18 Å and 1 Cs at 3.26 Å"}, "shortest_distances_of_other_pairs_Å": {"Lu–Cr": 3.79, "Cs–Cr": 3.98}, "lowest_mixture_of_other_formulas": [{"formula": "Lu2Cr3O12", "space_group": "Fddd", "share_of_atoms": 0.708, "formation_energy_eV_per_atom": -2.441, "structure_is_by_analogy": true}, {"formula": "Cs2CrO4", "space_group": "Pnma", "share_of_atoms": 0.292, "formation_energy_eV_per_atom": -2.168, "structure_is_from": "the Materials Project"}], "energy_above_that_mixture_meV_per_atom": -50}, "notes_on_the_results": {"notes": ["DFT reaches this structure both by itself and after a learned potential has taken the relaxation's first steps. No distortion of lower symmetry was looked for, except any that an order of spins or orbitals brings, so the crystal may be unstable against one.", "Through its 6 O, Lu shares corners with 6 Cr. Through its 4 O, Cr shares corners with 3 Lu. That count leaves out Cs.", "The formation energy is relative to bcc Cs, hcp Lu (ferromagnetic in r²SCAN, unlike the real metal; the moments lower that metal by about 25 meV per Lu atom), antiferromagnetic bcc Cr and O₂ molecules.", "No moments survive from a start with parallel spins.", "The band gap is direct, at Γ."]}, "run_times": {"relaxation_and_ground_state": ["The learned potential PET-OMat, first guess at the structure, which DFT may not use (12 atoms): 11 s on 4 vCPUs (AMD EPYC).", "r²SCAN single point, 3 runs (12 atoms): from 13 s (48 k-points, spin-polarised) to 20 s (240 k-points) on 4 vCPUs (Intel Xeon), summing to 51 s.", "r²SCAN relaxation, 2 runs (12 atoms): 12 s (36 k-points, 5 steps) and 21 s (48 k-points, 6 steps) on 4 vCPUs (Intel Xeon).", "r²SCAN single point with band energies, 2 runs (12 atoms, 48 k-points): 10 s (bands at 7 k-points) and 16 s (bands at 38 k-points) on 4 vCPUs (Intel Xeon).", "Together these used 8.1 vCPU-minutes."]}}